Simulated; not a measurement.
{"formula": "Eu5O4(SeO3)2Br3", "space_group": "C2/m", "property": "orbital make-up of the electronic states", "method": {"name": "r²SCAN, with Löwdin's projections of the states", "program": "our DFT code", "known_error": "In our tests on 61 crystals, our DFT code and VASP agreed within 0.05 eV on a centre and 1 point on a share nine times in ten, but another choice of orbitals often changes a share by 10 to 60% of itself, and typically moves a centre by 0.1 eV, or by 0.3 for an early metal's d and 0.7 for a metal's p."}, "notes": ["Our DFT code projects the states on free atoms' orbitals, made orthogonal by Löwdin's method, and our own script averages over energy, so counts and shares are approximate.", "A shell's centre is the mean energy of the middle 80% of its filled states, over all its element's atoms, and its marks are the means around their 10% and 90% points. Its count includes its share of the bonds, so a formally empty shell has one too.", "What a shell has below the lowest energy that is counted, as in the 2s bands of N, O and F, is left out, so its count can be short.", "Energies are from the valence-band top, and states are counted down to −12 eV. A shell may have gaps between its marks, so its centre is a mean and needn't be a level. Weight in a distant band can pull a mark far out, and the centre too.", "The shares of the highest filled and the lowest empty state are means over any states that are degenerate with them. Those within 0.3 eV can differ, since a flatter band nearby can outweigh that state.", "The rest of the states lies in shells that aren't named, such as most elements' outer s, or in no orbital, as between the atoms. Most metals' empty p shells aren't projected on, so their neighbours' counts and shares take in part of that weight.", "The d shell of Eu is wide enough to take in part of the neighbours' states, so its weight in the filled states can be too high.", "These states are calculated without spin–orbit coupling, which would split Br 4p, Eu 4f and Se 4p.", "The remaining notes are on the crystal's structure and ground state.", "r²SCAN puts Eu's filled 4f levels too high, which narrows the gap of a compound of divalent Eu or closes it, and its volume can be 5% too small. It also binds trivalent Eu too weakly, by about 0.6 eV for each Eu atom beyond its usual error, in our test against measurement.", "Beside the open 4f shell of trivalent Ce, Eu or Yb, the gap in r²SCAN usually opens at the 4f levels, and was 4 to 8 times too narrow in our tests on five oxides.", "r²SCAN can choose the wrong magnetic order, or give one to a crystal that really has none."], "caution": "The crystal's structure or ground state is in some doubt; see the notes after the results.", "structure": {"cell": {"a": 12.617, "b": 5.471, "c": 10.183, "beta": 87.46}, "sites": [["Eu", "2a", 0, 0, 0], ["Eu", "4i", 0.2943, 0, 0.8949], ["Eu", "4i", 0.3889, 0, 0.2342], ["Se", "4i", 0.0805, 0, 0.3015], ["Br", "2d", 0, 0.5, 0.5], ["Br", "4i", 0.182, 0, 0.6336], ["O", "4i", 0.2086, 0, 0.2516], ["O", "8j", 0.0433, 0.2381, 0.2003], ["O", "8j", 0.1471, 0.2524, 0.9423]], "relaxed_in": "r²SCAN", "starting_structure": "a guess, made by putting other elements into another crystal's structure, and relaxing or resizing it with learned potentials"}, "values": {"filled_shells": {"Eu 5d": {"electrons_per_atom": 1.2, "centre_eV": -2.83, "lower_mark_eV": -5.4, "upper_mark_eV": -1.3}, "Eu 4f": {"electrons_per_atom": 6.2, "centre_eV": -1.16, "lower_mark_eV": -2.0, "upper_mark_eV": -0.5}, "Se 4p": {"electrons_per_atom": 2.1, "centre_eV": -5.67, "lower_mark_eV": -6.8, "upper_mark_eV": -2.1}, "Br 4p": {"electrons_per_atom": 5.4, "centre_eV": -1.25, "lower_mark_eV": -2.5, "upper_mark_eV": -0.5}, "O 2p": {"electrons_per_atom": 4.8, "centre_eV": -2.84, "lower_mark_eV": -6.0, "upper_mark_eV": -1.1}}, "shares_within_0.3_eV_of_the_valence_band_top_percent": {"Eu 4f": 50, "O 2p": 32, "Br 4p": 13, "Eu 5d": 2, "the rest": 2}, "shares_within_0.3_eV_of_the_conduction_band_bottom_percent": {"Eu 4f": 84, "O 2p": 11, "Br 4p": 2, "Eu 5d": 2, "the rest": 2}, "shares_of_the_highest_filled_state_percent": {"Eu 4f": 69, "O 2p": 25, "Br 4p": 4, "Eu 5d": 1, "the rest": 1}, "shares_of_the_lowest_empty_state_percent": {"Eu 4f": 93, "O 2p": 4, "Eu 5d": 1, "the rest": 1}, "other_spins_edge_below_the_valence_band_top_eV": 0.36, "other_spins_edge_above_the_conduction_band_bottom_eV": 3.8, "top_and_bottom_have_opposite_spins": false}, "ground_state": {"method": "r²SCAN", "program": "our DFT code", "energy_above_hull_meV_per_atom": 0, "magnetic_order": "ferromagnetic", "kind_of_order_is_decided_in_this_method": false}, "notes_on_the_results": {"notes": ["The remaining notes are on the crystal's structure and ground state.", "One compound that might be among its lowest competing phases, Eu₂O₂(SeO₃) (structure by analogy, space group Aem2, with 32 atoms in its primitive cell), went uncalculated, so the energy above the hull may be too low.", "Its Eu has a moment of about 6 μB, which marks it as trivalent, or nearly so. The real trivalent ion has no moment in its ground state, since its orbital moment, which is left out here, cancels its spin. r²SCAN also puts its one empty majority-spin 4f level at or just above the Fermi level, which closes any real gap or makes it far too narrow.", "The magnetic order is undecided, since the lowest states are too close to rank with confidence."]}, "run_times": {"this_property": ["Our DFT code, r²SCAN single point with density of states (20 atoms, 196 k-points, 726-point k-mesh for the density of states, spin-polarised): 6.4 min on 16 vCPUs (Intel Xeon)."]}}